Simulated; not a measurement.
{"formula": "BaBi2O4", "space_group": "C2/m", "property": "spin–orbit splittings at the band edges", "method": {"name": "r²SCAN with spin–orbit coupling", "program": "dft", "known_error": "In our tests on 11 semiconductors with no atom heavier than tellurium, r²SCAN's split-off energies were typically 5% under the measured ones (in Carrier and Wei, arXiv:cond-mat/0403409), while its gaps are usually too narrow, and its spin splittings have had only one test against measurement (Sakano et al., arXiv:1205.3005)."}, "notes": ["The bands, and so the gap, were made self-consistent with spin–orbit coupling, with no atom moved.", "The crystal has an inversion, which with time reversal keeps every level twofold, so no band's spins are split.", "Coordinates of k are in the reciprocal axes of the conventional cell.", "The remaining notes are on the crystal's structure and ground state.", "Without spin–orbit coupling, a wide gap in r²SCAN+rVV10 of an oxide of Bi is typically within about 10% of the measured edge of absorption.", "With spin–orbit coupling a gap in r²SCAN+rVV10 is usually too narrow, so it needn't be nearer the real one than the gap without."], "caution": "The crystal's structure or ground state is in some doubt; see the notes after the results.", "values": {"r²SCAN_gap_without_the_coupling_eV": 3.09, "r²SCAN_gap_with_the_coupling_eV": 2.92, "valence_top_at": "near k = (0, 0.36, 0.5)", "conduction_bottom_at": "near k = (0, 0.31, 0.5)", "valence_spin_splitting_meV": 0, "valence_spin_splitting_coefficient_α_eV_Å": 0, "conduction_spin_splitting_meV": 0, "conduction_spin_splitting_coefficient_α_eV_Å": 0}, "structure": {"cell": {"a": 19.615, "b": 4.425, "c": 6.076, "beta": 91.65}, "sites": [["Ba", "4i", 0.232, 0, 0.2672], ["Bi", "4i", 0.0993, 0, 0.8142], ["Bi", "4i", 0.4296, 0, 0.736], ["O", "4i", 0.0843, 0, 0.165], ["O", "4i", 0.2022, 0, 0.8403], ["O", "4i", 0.3367, 0, 0.5785], ["O", "4i", 0.4033, 0, 0.0739]], "relaxed_in": "r²SCAN+rVV10", "starting_structure": "a calculated one, made by putting other elements into a structure from the Materials Project or the Crystallography Open Database and relaxing it with the learned potential PET-OMat"}, "ground_state": {"method": "r²SCAN+rVV10", "program": "dft", "energy_above_hull_meV_per_atom": 0, "magnetic_order": "none"}, "notes_on_the_results": {"notes": ["Without the coupling, neither edge is a threefold level that lies clear of the other bands, so no split-off energy is given.", "The remaining notes are on the crystal's structure and ground state.", "The crystal's relaxation moved far from the starting structure."]}, "run_times": {"this_property": ["r²SCAN single point, 2 runs (14 atoms): 7 s (36 k-points) and 37 s (144 k-points) on 4 vCPUs (AMD EPYC).", "r²SCAN single point with band energies, 2 runs (14 atoms, 36 k-points): 8 s (bands at 60 k-points) and 14 s (bands at 90 k-points) on 16 vCPUs (Intel Xeon).", "r²SCAN single point with band energies (14 atoms, 36 k-points, bands at 41 k-points): 15 s on 4 vCPUs (AMD EPYC).", "r²SCAN+SOC single point with band energies (14 atoms, 36 k-points, with a search for the band edges): 4.5 min on 16 vCPUs (Intel Xeon).", "Together these used 81 vCPU-minutes."]}}